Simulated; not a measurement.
{"material": "amorphous SiO₂/largely crystalline HfO₂ with an oxide layer of 75% Zr and 25% Y", "family": "dipole layers between amorphous silica and largely crystalline hafnia", "design": {"dopant": "Y", "codopant": "Zr", "share": 75}, "added_cations_1e14_per_cm2": {"Y": 1.81, "Zr": 5.44}, "method": "Learned potentials made this structure. NEP89 quenched the two films, and PET-MAD relaxed them, and then, with every mass set to 25 u, melted the middle of the stack at 5000 K, held it at 3200 K for 4.5 ps, cooled it to 1400 K in 9 ps and then to 100 K, and relaxed it. r²SCAN at 500 eV (PAW, Γ point, dipole correction) then relaxed it for up to 12 steps, towards 0.12 eV/Å. Atoms tagged 0 stayed where the potentials put them, and those tagged 2 moved as one body. The undoped stacks' and crystalline oxides' values were calculated beforehand in the DFT code, with the same PAW files. A threshold shift is the vacuum step of a blank, which is the same stack with a layer of HfO₂, less this stack's.", "check_against_measurements": "This method missed its check: for six elements, differences between mean shifts were 0.32 V off, where 0.25 was allowed and predicting no change gives 0.44. That supports a large change's direction, and not its size. The other quantities are unchecked. Measured with Y alone, in other stacks: −0.14 V for 0.1 nm of its oxide, and −0.22 V for 0.7 nm (Zheng et al., IEEE Transactions on Electron Devices, 2022). No measured shift was compared for Zr.", "limits": "There is no silicon channel, gate metal or fixed charge, and the layer was put at the interface by hand. The potentials have no explicit long-range electrostatics. PET-MAD's energies favour large dipoles more than r²SCAN's do, so it probably exaggerates differences between layers. The slab's free faces can set its gap. The melt's height is fixed by an assumed volume for each oxide, which the added thickness mostly repeats.", "note": "This is one small glass. Its step scatters from glass to glass by 0.6 to 1.2 V, depending on the layer, so only the mean of many is a prediction. A state's shares are as the DFT code divides it among the atoms, and another division would give other shares.", "zero_of_the_shifts": "The blank only adds HfO₂ to HfO₂, which should shift nothing, yet its vacuum step lies 0.26 ± 0.05 V from that of the stack with no layer, for an unknown cause. So the zero of these shifts is unsure by about that much, and those from the blank were mostly more negative than the measured ones. This layer's mean shift is negative from the blank and positive from the stack with no layer, so the calculation doesn't show which way it moves a threshold.", "threshold_shift_of_all_cells_V": {"mean": -0.12, "standard_error": 0.061, "cells": 127, "mean_from_the_stack_with_no_layer": 0.141}, "r2SCAN": {"vacuum_step_hafnia_less_silica_eV": 0.532, "slab_gap_eV": 3.572, "highest_filled_state_shares": {"O": 0.96, "Si": 0.0, "Hf": 0.04, "Y": 0.0, "Zr": 0.0}, "lowest_empty_state_shares": {"O": 0.63, "Si": 0.15, "Hf": 0.02, "Y": 0.13, "Zr": 0.07}, "threshold_shift_V": -1.703, "largest_force_left_eV_per_angstrom": 0.065, "dopants": {"Y": {"effective_coordination_number": 4.18, "oxygen_bond_angstrom": 2.18, "share_of_its_oxygens_on_Si": 0.44, "share_of_its_oxygens_on_Hf": 0.67}, "Zr": {"effective_coordination_number": 4.74, "oxygen_bond_angstrom": 2.051, "share_of_its_oxygens_on_Si": 0.13, "share_of_its_oxygens_on_Hf": 0.7}}, "Si_O_Si_bridges": 43, "oxygens_on_one_Si": 10, "O_O_bonds": 0}, "structure_from_the_learned_potentials": {"cell_angstrom": [10.5, 10.5, 29.0], "elements": "O O O O O Si Si O O O O O O O Si O O Si O O O Si Si Si Si O O Si O O O Si O Si O O O O O O O Si O O O Si O Si O O Si Si O O Si O Si O O Si Si O O O Si O Si O O Si O Si Hf Hf Hf Hf Hf O O O O Hf O O Hf O Hf Hf Hf O O O O Hf O Hf O O O O O O O O O O O O O O O Hf Hf O Hf O Hf O O O Hf O Hf O O O O Hf O Hf O Hf Hf Hf O O O O O O O O O Hf Y O O O Zr O O O O Zr O O Zr Zr O O O Zr Y Zr O O O", "tags": "11101111001111100001111010001011000001101101100001000001001011000110000121212121212221212211122211122221221121121221221211112211111121221221221111111111111111111111111", "positions_angstrom": [[4.649, 8.626, 11.392], [2.494, 7.657, 10.414], [2.144, 4.442, 9.951], [6.349, 4.383, 5.691], [6.664, 8.863, 9.336], [3.646, 7.278, 11.525], [2.752, 3.148, 10.736], [4.657, 6.058, 11.028], [3.03, 7.819, 6.044], [0.044, 4.913, 8.422], [10.143, 0.376, 9.894], [7.808, 1.238, 14.472], [3.006, 6.912, 12.94], [7.12, 4.858, 11.117], [2.127, 0.518, 11.445], [4.617, 9.996, 6.212], [5.6, 1.878, 5.698], [1.66, 4.864, 8.478], [2.139, 3.711, 7.446], [2.882, 3.671, 12.25], [6.877, 7.407, 11.536], [7.664, 3.378, 10.697], [2.494, 8.906, 9.364], [7.954, 4.515, 5.956], [6.238, 6.12, 10.68], [3.749, 8.804, 8.392], [10.024, 2.492, 7.377], [2.183, 3.877, 5.825], [6.561, 2.652, 9.835], [4.959, 3.397, 7.771], [3.221, 0.81, 12.593], [0.797, 1.278, 15.961], [3.728, 3.622, 5.395], [8.817, 10.15, 6.092], [9.662, 0.844, 5.36], [1.021, 2.878, 5.23], [1.15, 9.013, 8.39], [8.087, 2.815, 12.126], [6.451, 6.336, 9.103], [2.187, 6.271, 7.883], [0.907, 4.786, 14.182], [9.27, 0.728, 13.902], [5.723, 0.973, 8.17], [9.709, 8.632, 10.24], [2.727, 10.313, 10.12], [6.803, 7.678, 8.242], [1.872, 5.429, 5.416], [10.202, 9.527, 8.874], [5.679, 7.827, 7.073], [1.584, 2.005, 10.92], [5.149, 3.364, 6.143], [10.038, 2.383, 5.749], [9.385, 9.998, 7.593], [8.171, 4.303, 7.571], [5.798, 0.552, 6.588], [4.012, 2.462, 9.976], [9.48, 3.697, 8.319], [8.848, 3.365, 5.209], [0.976, 10.006, 11.961], [4.233, 8.568, 6.878], [6.246, 8.864, 10.923], [9.087, 3.407, 9.876], [7.244, 10.468, 6.208], [8.555, 5.945, 5.439], [9.135, 7.288, 6.158], [1.978, 1.832, 15.017], [5.269, 2.333, 8.943], [8.223, 7.359, 7.517], [0.26, 7.228, 6.336], [1.817, 6.752, 6.371], [8.934, 8.699, 5.357], [9.995, 9.951, 11.27], [0.979, 1.352, 23.354], [4.125, 4.848, 19.369], [3.573, 3.102, 22.27], [7.728, 9.748, 18.533], [8.821, 6.602, 22.246], [4.048, 6.763, 20.059], [2.457, 4.851, 21.974], [9.224, 6.601, 19.69], [7.702, 4.853, 21.962], [9.265, 2.538, 18.537], [4.944, 3.106, 23.743], [7.386, 10.096, 23.78], [6.238, 1.35, 23.366], [4.209, 2.946, 20.106], [3.574, 6.604, 22.267], [6.426, 1.236, 16.366], [8.819, 10.102, 22.245], [2.13, 3.1, 23.791], [8.806, 8.062, 14.256], [1.454, 0.571, 17.257], [5.466, 1.687, 18.0], [6.238, 4.852, 23.363], [10.188, 3.102, 23.721], [0.983, 4.849, 23.356], [4.185, 8.854, 17.795], [6.767, 7.928, 18.854], [10.295, 2.528, 16.416], [4.983, 1.358, 21.784], [4.984, 8.352, 21.783], [7.387, 6.602, 23.777], [2.129, 6.602, 23.783], [1.07, 10.0, 19.868], [7.703, 8.351, 21.959], [10.23, 1.355, 21.765], [3.99, 4.559, 17.474], [8.882, 4.27, 14.218], [10.231, 8.356, 21.766], [10.281, 1.889, 13.454], [6.496, 3.271, 15.853], [6.24, 8.349, 23.361], [7.049, 3.381, 13.908], [7.386, 3.103, 23.779], [0.982, 8.353, 23.354], [2.183, 4.642, 19.441], [3.572, 10.105, 22.266], [4.942, 10.105, 23.738], [1.26, 5.316, 16.737], [2.128, 10.103, 23.787], [10.369, 8.464, 19.677], [9.226, 6.38, 16.375], [5.949, 1.79, 19.911], [8.929, 9.941, 20.103], [10.189, 6.603, 23.721], [4.943, 6.604, 23.743], [0.531, 2.261, 19.277], [4.838, 8.626, 19.629], [1.235, 7.347, 18.817], [0.7, 5.513, 18.669], [5.316, 2.319, 13.48], [7.906, 6.42, 18.071], [8.82, 3.103, 22.246], [10.141, 4.558, 15.84], [2.455, 1.354, 21.971], [10.231, 4.85, 21.768], [6.627, 6.992, 16.119], [2.458, 8.356, 21.973], [4.981, 4.857, 21.784], [3.641, 10.221, 20.138], [10.187, 10.108, 23.72], [7.702, 1.351, 21.968], [8.152, 1.107, 17.645], [3.38, 2.725, 13.922], [10.311, 3.71, 12.614], [3.723, 4.395, 14.871], [6.631, 10.232, 11.573], [7.781, 2.761, 19.878], [5.118, 8.712, 16.107], [9.345, 8.639, 17.792], [1.218, 7.712, 15.265], [6.833, 9.684, 16.663], [6.236, 10.296, 19.787], [7.073, 7.14, 14.108], [5.735, 8.538, 14.013], [9.385, 4.469, 17.964], [2.444, 6.16, 14.789], [5.329, 5.139, 16.223], [6.367, 5.222, 18.141], [4.093, 6.852, 15.742], [6.307, 5.252, 14.009], [9.984, 8.279, 15.805], [5.242, 0.072, 13.163], [2.034, 0.904, 19.192], [4.913, 0.235, 15.382], [10.21, 0.094, 15.21], [9.077, 10.26, 12.573]]}, "structure_after_r2SCAN": {"cell_angstrom": [10.5, 10.5, 29.0], "elements": "O O O O O Si Si O O O O O O O Si O O Si O O O Si Si Si Si O O Si O O O Si O Si O O O O O O O Si O O O Si O Si O O Si Si O O Si O Si O O Si Si O O O Si O Si O O Si O Si Hf Hf Hf Hf Hf O O O O Hf O O Hf O Hf Hf Hf O O O O Hf O Hf O O O O O O O O O O O O O O O Hf Hf O Hf O Hf O O O Hf O Hf O O O O Hf O Hf O Hf Hf Hf O O O O O O O O O Hf Y O O O Zr O O O O Zr O O Zr Zr O O O Zr Y Zr O O O", "tags": "11101111001111100001111010001011000001101101100001000001001011000110000121212121212221212211122211122221221121121221221211112211111121221221221111111111111111111111111", "positions_angstrom": [[4.742, 8.635, 11.342], [2.537, 7.684, 10.428], [2.161, 4.445, 9.941], [6.349, 4.383, 5.691], [6.713, 8.878, 9.302], [3.73, 7.303, 11.505], [2.817, 3.166, 10.715], [4.702, 6.062, 10.983], [3.03, 7.819, 6.044], [0.044, 4.913, 8.422], [10.18, 0.379, 9.881], [8.109, 1.321, 14.47], [3.165, 6.96, 12.941], [7.145, 4.813, 11.066], [2.212, 0.543, 11.42], [4.617, 9.996, 6.212], [5.6, 1.878, 5.698], [1.66, 4.864, 8.478], [2.139, 3.711, 7.446], [3.014, 3.703, 12.202], [6.963, 7.379, 11.461], [7.728, 3.338, 10.693], [2.501, 8.922, 9.367], [7.954, 4.515, 5.956], [6.282, 6.092, 10.649], [3.749, 8.804, 8.392], [10.024, 2.492, 7.377], [2.183, 3.877, 5.825], [6.62, 2.616, 9.822], [4.959, 3.397, 7.771], [3.356, 0.828, 12.51], [1.094, 1.252, 15.89], [3.728, 3.622, 5.395], [8.817, 10.15, 6.092], [9.662, 0.844, 5.36], [1.021, 2.878, 5.23], [1.15, 9.013, 8.39], [8.225, 2.781, 12.087], [6.466, 6.321, 9.068], [2.187, 6.271, 7.883], [1.178, 4.759, 14.104], [9.524, 0.768, 13.866], [5.723, 0.973, 8.17], [9.739, 8.637, 10.247], [2.758, 10.351, 10.062], [6.803, 7.678, 8.242], [1.872, 5.429, 5.416], [10.202, 9.527, 8.874], [5.679, 7.827, 7.073], [1.648, 2.03, 10.909], [5.149, 3.364, 6.143], [10.038, 2.383, 5.749], [9.385, 9.998, 7.593], [8.171, 4.303, 7.571], [5.798, 0.552, 6.588], [4.058, 2.467, 9.954], [9.48, 3.697, 8.319], [8.848, 3.365, 5.209], [1.072, 10.005, 11.918], [4.233, 8.568, 6.878], [6.337, 8.855, 10.898], [9.13, 3.382, 9.854], [7.244, 10.468, 6.208], [8.555, 5.945, 5.439], [9.135, 7.288, 6.158], [2.259, 1.814, 14.936], [5.313, 2.34, 8.942], [8.223, 7.359, 7.517], [0.26, 7.228, 6.336], [1.817, 6.752, 6.371], [8.934, 8.699, 5.357], [10.072, 9.957, 11.265], [1.402, 1.362, 23.218], [4.497, 4.86, 19.27], [3.997, 3.112, 22.133], [8.108, 9.751, 18.409], [9.245, 6.612, 22.11], [4.44, 6.773, 19.934], [2.88, 4.861, 21.838], [9.607, 6.598, 19.588], [8.125, 4.863, 21.825], [9.638, 2.512, 18.424], [5.368, 3.116, 23.607], [7.81, 10.106, 23.643], [6.662, 1.361, 23.229], [4.606, 2.962, 19.98], [3.998, 6.614, 22.13], [6.725, 1.222, 16.291], [9.243, 10.112, 22.109], [2.554, 3.11, 23.654], [9.107, 7.973, 14.091], [1.761, 0.536, 17.164], [5.777, 1.652, 17.915], [6.662, 4.862, 23.227], [10.612, 3.112, 23.585], [1.406, 4.86, 23.22], [4.528, 8.846, 17.703], [7.129, 7.929, 18.72], [10.594, 2.508, 16.316], [5.407, 1.368, 21.648], [5.407, 8.362, 21.646], [7.811, 6.612, 23.641], [2.552, 6.612, 23.647], [1.492, 9.974, 19.757], [8.126, 8.362, 21.822], [10.654, 1.366, 21.628], [4.311, 4.59, 17.368], [9.136, 4.244, 14.151], [10.655, 8.366, 21.63], [10.538, 1.876, 13.321], [6.73, 3.273, 15.788], [6.664, 8.36, 23.225], [7.281, 3.381, 13.869], [7.81, 3.113, 23.643], [1.406, 8.363, 23.218], [2.558, 4.666, 19.33], [3.995, 10.115, 22.13], [5.366, 10.115, 23.602], [1.577, 5.3, 16.623], [2.551, 10.113, 23.651], [10.765, 8.469, 19.549], [9.535, 6.359, 16.259], [6.333, 1.782, 19.806], [9.344, 9.952, 19.944], [10.613, 6.613, 23.584], [5.366, 6.614, 23.606], [0.916, 2.272, 19.142], [5.24, 8.629, 19.517], [1.594, 7.319, 18.671], [1.046, 5.494, 18.59], [5.528, 2.316, 13.396], [8.277, 6.416, 17.979], [9.243, 3.113, 22.11], [10.43, 4.542, 15.754], [2.879, 1.364, 21.835], [10.654, 4.86, 21.632], [6.943, 7.011, 15.989], [2.881, 8.366, 21.837], [5.405, 4.867, 21.647], [4.064, 10.257, 20.002], [10.61, 10.118, 23.584], [8.126, 1.362, 21.832], [8.48, 1.107, 17.533], [3.614, 2.779, 13.859], [10.556, 3.728, 12.546], [4.01, 4.418, 14.787], [6.77, 10.211, 11.532], [8.163, 2.766, 19.751], [5.448, 8.707, 16.026], [9.692, 8.602, 17.666], [1.496, 7.731, 15.215], [7.184, 9.683, 16.536], [6.646, 10.292, 19.674], [7.329, 7.148, 13.983], [5.987, 8.548, 13.908], [9.729, 4.454, 17.868], [2.703, 6.147, 14.821], [5.65, 5.166, 16.141], [6.722, 5.238, 18.022], [4.393, 6.866, 15.658], [6.571, 5.256, 13.921], [10.246, 8.272, 15.672], [5.366, 0.069, 13.111], [2.426, 0.901, 19.094], [5.204, 0.226, 15.315], [10.486, 0.1, 15.123], [9.193, 10.277, 12.581]]}, "run_times": ["melt and quench of 2 cells with the learned potential PET-MAD, 64 runs (167 atoms): 2,131 to 6,857 s each on 4 vCPUs (AMD EPYC, Intel Xeon).", "r²SCAN relaxation, 127 runs (167 atoms): 118 to 1,053 s each on 16 vCPUs (AMD EPYC, Intel Xeon).", "HSE06 single point, 4 runs (167 atoms): 379 to 1,100 s each on 16 vCPUs (AMD EPYC)."]}